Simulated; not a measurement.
{"formula": "NaFe(SO4)F·2H2O", "space_group": "P2_1/m", "property": "infrared spectrum", "method": {"name": "r²SCAN+U (U = 2.5 eV on Fe), from the harmonic vibrations at Γ and the Born charges, with those charges from Berry phases, and with the electronic permittivity in HSE06", "program": "dft", "known_error": "In our tests of r²SCAN on 200 measured infrared and Raman lines of 41 crystals, half of the frequencies were within 1.6% and nine in ten within 7%, soft ones worst, but no intensity was compared with a measurement; none of those tests was on a magnet."}, "notes": ["In our tests HSE06's electronic permittivity was 5% below the measured one in MnO, and 7 to 25% below PBEsol+U's in four oxides.", "By symmetry, the optical modes are 22Ag + 17Bg, seen in Raman spectra alone; and 19Au + 23Bu, seen in infrared spectra alone.", "Only a few kinds of bond are examined in naming a mode's motion, so it may also stretch others.", "The lines are at their harmonic, transverse frequencies. Stability away from Γ wasn't calculated. Intensities are areas, averaged over directions and for a mole of the formula as it's written. A relative one has the largest as 100, and is null where symmetry forbids the line. Brackets give the direction of the field that is absorbed. Only the main shares of the kinetic energy are given.", "Harmonic stretches of bonds to H lie several per cent above the real ones.", "The remaining notes are on the crystal's structure and ground state.", "In our tests on oxides, the gap in r²SCAN with a U missed measured ones by 0.5 eV on average, and was about as often too wide as too narrow.", "r²SCAN+U can choose the wrong magnetic order, or give one to a crystal that really has none."], "structure": {"cell": {"a": 5.739, "b": 7.355, "c": 7.246, "beta": 113.65}, "sites": [["Na", "2e", 0.3718, 0.25, 0.7986], ["Fe", "2a", 0, 0, 0], ["H", "4f", 0.3037, 0.5913, 0.3807], ["H", "4f", 0.4311, 0.0685, 0.3113], ["S", "2e", 0.8442, 0.25, 0.3039], ["O", "2e", 0.1061, 0.25, 0.4527], ["O", "2e", 0.6621, 0.25, 0.4071], ["O", "4f", 0.2143, 0.5859, 0.8274], ["O", "4f", 0.3399, 0.5469, 0.2681], ["F", "2e", 0.1197, 0.25, 0.9704]], "relaxed_in": "r²SCAN+U (U = 2.5 eV on Fe)", "starting_structure": "a calculated one from the Materials Project"}, "values": {"infrared_active_lines": 42, "strongest_line_cm-1": 3600, "its_intensity_km_per_mol": 1684, "total_intensity_km_per_mol": 9712, "highest_polar_longitudinal_frequency_cm-1": 3636, "lines": [{"frequency_cm-1": 47, "symmetry": "Bg", "relative_intensity": null, "raman_active": true, "kinetic_energy": "O 73%, Na 23%", "motion": "turns SO₄ groups"}, {"frequency_cm-1": 52, "symmetry": "Au (∥ b)", "relative_intensity": 2, "raman_active": false, "kinetic_energy": "O 53%, Na 39%"}, {"frequency_cm-1": 80, "symmetry": "Au (∥ b)", "relative_intensity": 2, "raman_active": false, "kinetic_energy": "O 45%, Fe 39%"}, {"frequency_cm-1": 88, "symmetry": "Bg", "relative_intensity": null, "raman_active": true, "kinetic_energy": "O 69%, S 27%", "motion": "shifts SO₄ groups"}, {"frequency_cm-1": 93, "symmetry": "Ag", "relative_intensity": null, "raman_active": true, "kinetic_energy": "O 70%, S 28%", "motion": "shifts SO₄ groups"}, {"frequency_cm-1": 101, "symmetry": "Bg", "relative_intensity": null, "raman_active": true, "kinetic_energy": "O 51%, Na 47%"}, {"frequency_cm-1": 106, "symmetry": "Ag", "relative_intensity": null, "raman_active": true, "kinetic_energy": "F 42%, O 30%, Na 20%"}, {"frequency_cm-1": 115, "symmetry": "Bu (⊥ b)", "relative_intensity": 1, "raman_active": false, "kinetic_energy": "O 39%, Na 38%"}, {"frequency_cm-1": 125, "symmetry": "Ag", "relative_intensity": null, "raman_active": true, "kinetic_energy": "F 48%, O 27%, Na 21%"}, {"frequency_cm-1": 127, "symmetry": "Bu (⊥ b)", "relative_intensity": 2, "raman_active": false, "kinetic_energy": "O 51%, Fe 23%"}, {"frequency_cm-1": 130, "symmetry": "Au (∥ b)", "relative_intensity": 0, "raman_active": false, "kinetic_energy": "Fe 59%, O 35%"}, {"frequency_cm-1": 136, "symmetry": "Ag", "relative_intensity": null, "raman_active": true, "kinetic_energy": "Na 60%, O 33%"}, {"frequency_cm-1": 137, "symmetry": "Au (∥ b)", "relative_intensity": 3, "raman_active": false, "kinetic_energy": "Fe 45%, O 38%"}, {"frequency_cm-1": 148, "symmetry": "Bu (⊥ b)", "relative_intensity": 1, "raman_active": false, "kinetic_energy": "Na 39%, O 28%, F 26%"}, {"frequency_cm-1": 150, "symmetry": "Au (∥ b)", "relative_intensity": 0, "raman_active": false, "kinetic_energy": "O 41%, Fe 32%, Na 25%"}, {"frequency_cm-1": 168, "symmetry": "Bu (⊥ b)", "relative_intensity": 9, "raman_active": false, "kinetic_energy": "F 49%, Na 17%, O 17%"}, {"frequency_cm-1": 175, "symmetry": "Ag", "relative_intensity": null, "raman_active": true, "kinetic_energy": "Na 45%, O 38%"}, {"frequency_cm-1": 183, "symmetry": "Au (∥ b)", "relative_intensity": 0, "raman_active": false, "kinetic_energy": "O 63%, Fe 20%", "motion": "shifts H₂O groups"}, {"frequency_cm-1": 185, "symmetry": "Bu (⊥ b)", "relative_intensity": 0, "raman_active": false, "kinetic_energy": "Fe 34%, Na 25%, F 23%"}, {"frequency_cm-1": 188, "symmetry": "Bg", "relative_intensity": null, "raman_active": true, "kinetic_energy": "O 73%", "motion": "shifts H₂O groups"}, {"frequency_cm-1": 202, "symmetry": "Ag", "relative_intensity": null, "raman_active": true, "kinetic_energy": "O 76%"}, {"frequency_cm-1": 205, "symmetry": "Bg", "relative_intensity": null, "raman_active": true, "kinetic_energy": "O 77%", "motion": "shifts H₂O groups"}, {"frequency_cm-1": 217, "symmetry": "Bu (⊥ b)", "relative_intensity": 0, "raman_active": false, "kinetic_energy": "O 44%, Na 19%, Fe 16%"}, {"frequency_cm-1": 217, "symmetry": "Bg", "relative_intensity": null, "raman_active": true, "kinetic_energy": "O 85%"}, {"frequency_cm-1": 234, "symmetry": "Au (∥ b)", "relative_intensity": 3, "raman_active": false, "kinetic_energy": "O 71%", "motion": "shifts H₂O groups"}, {"frequency_cm-1": 235, "symmetry": "Ag", "relative_intensity": null, "raman_active": true, "kinetic_energy": "O 67%", "motion": "shifts H₂O groups"}, {"frequency_cm-1": 244, "symmetry": "Bu (⊥ b)", "relative_intensity": 6, "raman_active": false, "kinetic_energy": "Fe 51%, O 38%"}, {"frequency_cm-1": 248, "symmetry": "Ag", "relative_intensity": null, "raman_active": true, "kinetic_energy": "O 56%, F 25%", "motion": "shifts H₂O groups"}, {"frequency_cm-1": 259, "symmetry": "Au (∥ b)", "relative_intensity": 3, "raman_active": false, "kinetic_energy": "O 80%"}, {"frequency_cm-1": 271, "symmetry": "Bu (⊥ b)", "relative_intensity": 11, "raman_active": false, "kinetic_energy": "O 79%", "motion": "shifts H₂O groups"}, {"frequency_cm-1": 280, "symmetry": "Ag", "relative_intensity": null, "raman_active": true, "kinetic_energy": "F 50%, Na 24%, O 24%"}, {"frequency_cm-1": 287, "symmetry": "Bu (⊥ b)", "relative_intensity": 0, "raman_active": false, "kinetic_energy": "O 50%, Na 31%"}, {"frequency_cm-1": 314, "symmetry": "Bg", "relative_intensity": null, "raman_active": true, "kinetic_energy": "O 83%", "motion": "shifts H₂O groups"}, {"frequency_cm-1": 352, "symmetry": "Ag", "relative_intensity": null, "raman_active": true, "kinetic_energy": "O 83%", "motion": "shifts H₂O groups"}, {"frequency_cm-1": 356, "symmetry": "Bu (⊥ b)", "relative_intensity": 4, "raman_active": false, "kinetic_energy": "Fe 52%, F 39%", "motion": "stretches Fe–F"}, {"frequency_cm-1": 364, "symmetry": "Au (∥ b)", "relative_intensity": 0, "raman_active": false, "kinetic_energy": "O 65%, Fe 30%", "motion": "shifts H₂O groups"}, {"frequency_cm-1": 374, "symmetry": "Bu (⊥ b)", "relative_intensity": 3, "raman_active": false, "kinetic_energy": "O 58%, Fe 28%"}, {"frequency_cm-1": 417, "symmetry": "Bg", "relative_intensity": null, "raman_active": true, "kinetic_energy": "F 54%, O 38%", "motion": "stretches Fe–F"}, {"frequency_cm-1": 444, "symmetry": "Ag", "relative_intensity": null, "raman_active": true, "kinetic_energy": "O 98%", "motion": "bends SO₄ groups"}, {"frequency_cm-1": 453, "symmetry": "Au (∥ b)", "relative_intensity": 2, "raman_active": false, "kinetic_energy": "O 75%, F 15%", "motion": "bends SO₄ groups"}, {"frequency_cm-1": 456, "symmetry": "Bu (⊥ b)", "relative_intensity": 0, "raman_active": false, "kinetic_energy": "O 97%", "motion": "bends SO₄ groups"}, {"frequency_cm-1": 461, "symmetry": "Au (∥ b)", "relative_intensity": 12, "raman_active": false, "kinetic_energy": "F 64%, O 18%, Fe 17%", "motion": "stretches Fe–F"}, {"frequency_cm-1": 465, "symmetry": "Bg", "relative_intensity": null, "raman_active": true, "kinetic_energy": "O 72%, F 24%", "motion": "bends SO₄ groups"}, {"frequency_cm-1": 493, "symmetry": "Au (∥ b)", "relative_intensity": 21, "raman_active": false, "kinetic_energy": "H 85%", "motion": "turns H₂O groups"}, {"frequency_cm-1": 503, "symmetry": "Bg", "relative_intensity": null, "raman_active": true, "kinetic_energy": "H 65%, O 24%", "motion": "turns H₂O groups"}, {"frequency_cm-1": 590, "symmetry": "Bu (⊥ b)", "relative_intensity": 18, "raman_active": false, "kinetic_energy": "O 50%, H 34%", "motion": "bends SO₄ groups"}, {"frequency_cm-1": 592, "symmetry": "Ag", "relative_intensity": null, "raman_active": true, "kinetic_energy": "O 59%, H 23%, S 18%", "motion": "bends SO₄ groups"}, {"frequency_cm-1": 601, "symmetry": "Bu (⊥ b)", "relative_intensity": 6, "raman_active": false, "kinetic_energy": "O 74%, S 22%", "motion": "bends SO₄ groups"}, {"frequency_cm-1": 602, "symmetry": "Ag", "relative_intensity": null, "raman_active": true, "kinetic_energy": "O 76%, S 21%", "motion": "bends SO₄ groups"}, {"frequency_cm-1": 611, "symmetry": "Au (∥ b)", "relative_intensity": 0, "raman_active": false, "kinetic_energy": "O 71%, S 19%", "motion": "bends SO₄ groups"}, {"frequency_cm-1": 636, "symmetry": "Bg", "relative_intensity": null, "raman_active": true, "kinetic_energy": "O 66%, H 21%", "motion": "bends SO₄ groups"}, {"frequency_cm-1": 655, "symmetry": "Ag", "relative_intensity": null, "raman_active": true, "kinetic_energy": "H 74%, O 19%", "motion": "turns H₂O groups"}, {"frequency_cm-1": 663, "symmetry": "Bu (⊥ b)", "relative_intensity": 4, "raman_active": false, "kinetic_energy": "H 59%, O 34%", "motion": "turns H₂O groups"}, {"frequency_cm-1": 689, "symmetry": "Bg", "relative_intensity": null, "raman_active": true, "kinetic_energy": "H 90%", "motion": "turns H₂O groups"}, {"frequency_cm-1": 707, "symmetry": "Au (∥ b)", "relative_intensity": 8, "raman_active": false, "kinetic_energy": "H 84%", "motion": "turns H₂O groups"}, {"frequency_cm-1": 737, "symmetry": "Ag", "relative_intensity": null, "raman_active": true, "kinetic_energy": "H 81%, O 18%", "motion": "turns H₂O groups"}, {"frequency_cm-1": 745, "symmetry": "Bg", "relative_intensity": null, "raman_active": true, "kinetic_energy": "H 92%", "motion": "turns H₂O groups"}, {"frequency_cm-1": 773, "symmetry": "Bu (⊥ b)", "relative_intensity": 42, "raman_active": false, "kinetic_energy": "H 88%", "motion": "turns H₂O groups"}, {"frequency_cm-1": 790, "symmetry": "Ag", "relative_intensity": null, "raman_active": true, "kinetic_energy": "H 96%", "motion": "turns H₂O groups"}, {"frequency_cm-1": 833, "symmetry": "Au (∥ b)", "relative_intensity": 0, "raman_active": false, "kinetic_energy": "H 97%", "motion": "turns H₂O groups"}, {"frequency_cm-1": 881, "symmetry": "Bu (⊥ b)", "relative_intensity": 5, "raman_active": false, "kinetic_energy": "H 89%", "motion": "turns H₂O groups"}, {"frequency_cm-1": 961, "symmetry": "Bu (⊥ b)", "relative_intensity": 8, "raman_active": false, "kinetic_energy": "O 88%", "motion": "stretches S–O"}, {"frequency_cm-1": 963, "symmetry": "Ag", "relative_intensity": null, "raman_active": true, "kinetic_energy": "O 94%", "motion": "stretches S–O"}, {"frequency_cm-1": 1029, "symmetry": "Bu (⊥ b)", "relative_intensity": 52, "raman_active": false, "kinetic_energy": "O 59%, S 38%", "motion": "stretches S–O antisymmetrically"}, {"frequency_cm-1": 1048, "symmetry": "Ag", "relative_intensity": null, "raman_active": true, "kinetic_energy": "O 56%, S 39%", "motion": "stretches S–O antisymmetrically"}, {"frequency_cm-1": 1072, "symmetry": "Au (∥ b)", "relative_intensity": 43, "raman_active": false, "kinetic_energy": "O 55%, S 44%", "motion": "stretches S–O antisymmetrically"}, {"frequency_cm-1": 1105, "symmetry": "Bg", "relative_intensity": null, "raman_active": true, "kinetic_energy": "O 54%, S 45%", "motion": "stretches S–O antisymmetrically"}, {"frequency_cm-1": 1199, "symmetry": "Ag", "relative_intensity": null, "raman_active": true, "kinetic_energy": "O 56%, S 43%", "motion": "stretches S–O antisymmetrically"}, {"frequency_cm-1": 1204, "symmetry": "Bu (⊥ b)", "relative_intensity": 28, "raman_active": false, "kinetic_energy": "O 56%, S 43%", "motion": "stretches S–O antisymmetrically"}, {"frequency_cm-1": 1600, "symmetry": "Au (∥ b)", "relative_intensity": 3, "raman_active": false, "kinetic_energy": "H 94%", "motion": "bends H₂O groups"}, {"frequency_cm-1": 1640, "symmetry": "Bu (⊥ b)", "relative_intensity": 9, "raman_active": false, "kinetic_energy": "H 94%", "motion": "bends H₂O groups"}, {"frequency_cm-1": 1681, "symmetry": "Bg", "relative_intensity": null, "raman_active": true, "kinetic_energy": "H 94%", "motion": "bends H₂O groups"}, {"frequency_cm-1": 1712, "symmetry": "Ag", "relative_intensity": null, "raman_active": true, "kinetic_energy": "H 94%", "motion": "bends H₂O groups"}, {"frequency_cm-1": 3416, "symmetry": "Au (∥ b)", "relative_intensity": 58, "raman_active": false, "kinetic_energy": "H 95%", "motion": "stretches O–H"}, {"frequency_cm-1": 3422, "symmetry": "Bg", "relative_intensity": null, "raman_active": true, "kinetic_energy": "H 95%", "motion": "stretches O–H"}, {"frequency_cm-1": 3448, "symmetry": "Bu (⊥ b)", "relative_intensity": 56, "raman_active": false, "kinetic_energy": "H 96%", "motion": "stretches O–H symmetrically"}, {"frequency_cm-1": 3454, "symmetry": "Ag", "relative_intensity": null, "raman_active": true, "kinetic_energy": "H 93%", "motion": "stretches O–H"}, {"frequency_cm-1": 3529, "symmetry": "Bg", "relative_intensity": null, "raman_active": true, "kinetic_energy": "H 94%", "motion": "stretches O–H"}, {"frequency_cm-1": 3531, "symmetry": "Au (∥ b)", "relative_intensity": 47, "raman_active": false, "kinetic_energy": "H 93%", "motion": "stretches O–H"}, {"frequency_cm-1": 3552, "symmetry": "Ag", "relative_intensity": null, "raman_active": true, "kinetic_energy": "H 95%", "motion": "stretches O–H"}, {"frequency_cm-1": 3600, "symmetry": "Bu (⊥ b)", "relative_intensity": 100, "raman_active": false, "kinetic_energy": "H 93%", "motion": "stretches O–H antisymmetrically"}]}, "ground_state": {"method": "r²SCAN+U", "program": "dft", "energy_above_hull_meV_per_atom": 0, "magnetic_order": "antiferromagnetic"}, "notes_on_the_results": {"notes": ["The Born charges, as means over directions and each element's atoms, are 1.16 for Na, 2.22 for Fe, 0.59 for H, 3.43 for S, −1.34 for O and −1.14 for F. A line's dipole needn't follow from the mean Born charges, since their principal values run from 0.28 to 1.15 for H, from −2.69 to −0.71 for O and from −1.73 to −0.77 for F."]}, "run_times": {"this_property": ["r²SCAN+U finite-difference Γ-point phonons with their ground state (28 atoms, 40 k-points, spin-polarised): 24 min on 16 vCPUs (AMD EPYC).", "r²SCAN+U single point with Berry-phase polarisation, 48 runs (28 atoms, 48 k-points, spin-polarised): 14 to 42 s each on 16 vCPUs, summing to 20 min.", "HSE06 single point (28 atoms, 12 k-points, spin-polarised): 3.9 min on 16 vCPUs (AMD EPYC).", "HSE06 DFPT permittivity and Born charges with their ground state (28 atoms, 12 k-points, further k-points of its own for the field's response, spin-polarised): 5.5 min on 16 vCPUs (AMD EPYC).", "Together these used 14 vCPU-hours."]}}